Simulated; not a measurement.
{"formula": "CuFeS2", "space_group": "I-42d", "property": "the optical frequencies, with the atoms that move in each", "method": {"name": "lattice dynamics at Γ, starting from the crystal as relaxed in HSE06", "program": "our DFT code", "run_in": "HSE06", "as_run": ["Our DFT code calculated the vibrations at Γ by perturbation theory in HSE06, for the relaxed crystal, in its magnetic order. The force constants come from a coarser k-mesh than usual, on which soft polar vibrations come out too soft."], "in_general": "The harmonic frequencies at the zone centre of the primitive cell are calculated in the ground state's own method and magnetic order, for a metal or an insulator. They leave out the longitudinal shift, anharmonicity and the rest of the zone, so they can't show that a crystal is stable. Against 15 or more crystals' measurements, r²SCAN's and HSE06's highest frequency was typically 2 or 3% off, more if soft. Our DFT code gives the force constants, or VASP the forces on displaced atoms, from which our own scripts take them. The scripts impose the crystal's symmetry and the acoustic sum rule, and find the modes."}, "notes": ["Our DFT code calculated the vibrations at Γ by perturbation theory in HSE06, for the relaxed crystal, in its magnetic order. The force constants come from a coarser k-mesh than usual, on which soft polar vibrations come out too soft."], "structure": {"cell": {"a": 5.328, "c": 10.511}, "sites": [["Cu", "4a", 0, 0, 0], ["Fe", "4b", 0, 0, 0.5], ["S", "8d", 0.2578, 0.25, 0.125]], "relaxed_in": "HSE06", "starting_structure": "a measured one from the Crystallography Open Database"}, "values": {"lowest_optical_vibration_at_Γ_in_cm⁻¹": 77, "highest_vibration_at_Γ_without_the_longitudinal_shift_in_cm⁻¹": 357}, "notes_on_the_results": {"notes": ["Optical vibrations at Γ in cm⁻¹, each with the element that has the largest share of its kinetic energy: 77 (×2, 76% Cu), 95 (48% Cu), 97 (75% Cu), 112 (×2, 49% Fe), 172 (×2, 42% Cu), 195 (54% Fe), 247 (76% S), 250 (×2, 79% S), 271 (100% S), 297 (100% S), 324 (×2, 58% S), 339 (68% S), 347 (100% S), 347 (×2, 70% S), 357 (73% S). In a polar crystal these are the transverse frequencies.", "Each element's frequency in cm⁻¹, if one of its atoms moved in every primitive cell, all in step, with the other atoms held, as a root mean square over sites and directions: Cu 127, Fe 224 and S 276. The root mean square of all the frequencies at Γ, with the three acoustic ones as zero, is 234 cm⁻¹."]}, "run_times": {"this_calculation": ["Our DFT code, HSE06 DFPT Γ-point phonons with their ground state (8 atoms, 32 k-points, spin-polarised): 14 min on 16 vCPUs (AMD EPYC)."]}}